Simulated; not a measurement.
{"formula": "Sr2MnO3F", "space_group": "P4/nmm", "property": "phonon spectrum", "method": {"name": "harmonic phonons by finite displacements in r²SCAN+U", "program": "The DFT code for the forces and phonopy 4.13 for the interpolation, with our own scripts for the force constants and sums", "known_error": "In our tests of r²SCAN on magnetic insulators, mostly with a U, the highest optical frequency at Γ, without any longitudinal shift, was typically 1% from the measured one and at worst 35% (17 crystals), and the entropy, which lacks the spins' part, up to 22% too low (4)."}, "notes": ["The force constants are from frozen waves at 6 distinct wavevectors, on a superlattice that is at least 7 Å across.", "Its magnetic state has less symmetry than its space group, as has any distortion that comes with it, which can split modes, and where it makes two kinds of one named point, the softer is listed.", "The LO–TO splitting is from Born charges and ε∞ found by perturbation theory with PBEsol+U, on the crystal as relaxed in PBEsol+U, with a U of 3.9 eV on Mn, so the longitudinal modes and the highest frequency are less sure than the rest.", "The optical frequencies at Γ are without the shift of the longitudinal modes.", "On a superlattice under 10 Å across the displacements may be off by 5% or more, since it has few of the long waves on which they rest.", "The sums over the modes are given whether or not the crystal survives to each temperature, and leave out anharmonicity, thermal expansion and the spins' part.", "An instability between the calculated wavevectors could be missed, as could a weak one to a uniform strain.", "The Debye temperature is that of a Debye spectrum with the same mean frequency, and can lie far from the usual one, which rests on the sound waves.", "The dispersion's lines are in the reciprocal axes of the conventional cell, and run from Γ up to the wave that doubles the primitive cell. A point with * is interpolated, which is least sure for the lowest branches, and can make a real mode imaginary. At ζ = 0 the longitudinal modes have their shift for that direction. On a superlattice under 10 Å across, a low mode with * can be off by half or more, as one was in our test of HfVGe. The moments make some equivalent directions unlike. Each line is only one of those, and its indices don't say which.", "The remaining notes are on the crystal's structure and ground state.", "In our tests on oxides, the gap in r²SCAN with a U missed measured ones by 0.5 eV on average, and was about as often too wide as too narrow.", "r²SCAN+U can choose the wrong magnetic order, or give one to a crystal that really has none."], "values": {"has_imaginary_modes": false, "highest_frequency_cm-1": 773, "optical_frequencies_at_gamma_cm-1": [59, 59, 93, 93, 104, 104, 114, 114, 134, 138, 155, 155, 176, 176, 183, 183, 188, 211, 221, 222, 223, 223, 234, 246, 247, 273, 278, 375, 375, 375, 375, 413, 451, 543, 552, 589, 589, 589, 589], "highest_longitudinal_frequency_at_gamma_cm-1": 710, "frequencies_at_zone_boundary_cm-1": {"Z": [29, 29, 45, 45, 68, 80, 99, 99, 101, 101, 114, 114, 155, 155, 179, 179, 179, 180, 180, 187, 208, 221, 222, 223, 223, 239, 246, 247, 279, 364, 375, 375, 375, 375, 455, 457, 543, 589, 589, 589, 589, 596], "M": [68, 68, 118, 118, 129, 129, 132, 132, 148, 148, 154, 154, 155, 155, 170, 170, 183, 183, 214, 214, 225, 225, 243, 244, 265, 265, 311, 311, 331, 332, 394, 394, 395, 395, 443, 443, 451, 451, 501, 501, 773, 773], "A": [74, 74, 107, 107, 132, 132, 133, 133, 147, 147, 155, 155, 156, 156, 170, 170, 183, 183, 214, 214, 225, 225, 243, 243, 265, 265, 311, 311, 331, 331, 394, 394, 395, 395, 443, 443, 451, 451, 501, 501, 773, 773], "R": [102, 102, 105, 105, 117, 117, 123, 123, 124, 124, 134, 134, 141, 141, 191, 191, 208, 208, 215, 215, 246, 246, 270, 270, 274, 274, 328, 328, 332, 332, 366, 366, 370, 370, 452, 452, 485, 485, 571, 571, 705, 705], "X": [102, 102, 105, 105, 113, 113, 119, 119, 126, 126, 134, 134, 157, 157, 177, 177, 208, 208, 215, 215, 253, 253, 270, 270, 271, 271, 328, 328, 332, 332, 366, 366, 370, 370, 452, 452, 485, 485, 571, 571, 705, 705]}, "dispersion_cm-1": {"(ζ, 0, 0)": {"ζ = 0": [0, 0, 0, 59, 59, 93, 97, 104, 114, 114, 116, 134, 138, 155, 155, 176, 183, 183, 188, 196, 211, 221, 222, 223, 234, 246, 247, 249, 273, 278, 375, 375, 375, 413, 436, 451, 543, 552, 589, 589, 589, 710], "ζ = 1/4*": [71, 76, 92, 94, 97, 107, 107, 110, 114, 124, 133, 143, 150, 151, 165, 176, 192, 197, 207, 208, 227, 244, 244, 246, 259, 268, 269, 274, 300, 300, 373, 373, 381, 410, 426, 444, 489, 507, 580, 580, 696, 714], "ζ = 1/2": [102, 102, 105, 105, 113, 113, 119, 119, 126, 126, 134, 134, 157, 157, 177, 177, 208, 208, 215, 215, 253, 253, 270, 270, 271, 271, 328, 328, 332, 332, 366, 366, 370, 370, 452, 452, 485, 485, 571, 571, 705, 705]}, "(ζ, ζ, 0)": {"ζ = 0": [0, 0, 0, 59, 59, 93, 97, 104, 114, 114, 116, 134, 138, 155, 155, 176, 183, 183, 188, 196, 211, 221, 222, 223, 234, 246, 247, 249, 273, 278, 375, 375, 375, 413, 436, 451, 543, 552, 589, 589, 589, 710], "ζ = 1/4*": [79, 94, 97, 103, 106, 107, 114, 115, 126, 137, 137, 144, 148, 157, 181, 190, 199, 217, 218, 228, 237, 249, 252, 254, 263, 273, 287, 306, 314, 321, 341, 343, 366, 385, 451, 471, 488, 489, 527, 528, 741, 746], "ζ = 1/2": [68, 68, 118, 118, 129, 129, 132, 132, 148, 148, 154, 154, 155, 155, 170, 170, 183, 183, 214, 214, 225, 225, 243, 244, 265, 265, 311, 311, 331, 332, 394, 394, 395, 395, 443, 443, 451, 451, 501, 501, 773, 773]}, "(0, 0, ζ)": {"ζ = 0": [0, 0, 0, 59, 59, 93, 93, 104, 104, 114, 114, 134, 145, 155, 155, 176, 176, 183, 183, 188, 221, 222, 223, 223, 223, 234, 246, 247, 278, 364, 375, 375, 375, 375, 451, 457, 543, 589, 589, 589, 589, 592], "ζ = 1/4*": [18, 18, 37, 53, 53, 95, 95, 103, 103, 108, 114, 114, 155, 155, 166, 177, 177, 182, 182, 188, 216, 221, 222, 223, 223, 237, 246, 247, 279, 364, 375, 375, 375, 375, 453, 457, 543, 589, 589, 589, 589, 594], "ζ = 1/2": [29, 29, 45, 45, 68, 80, 99, 99, 101, 101, 114, 114, 155, 155, 179, 179, 179, 180, 180, 187, 208, 221, 222, 223, 223, 239, 246, 247, 279, 364, 375, 375, 375, 375, 455, 457, 543, 589, 589, 589, 589, 596]}}, "density_of_states": {"bin_width_cm-1": 40, "percent_of_modes": [0, 2, 15, 16, 7, 11, 12, 5, 5, 7, 1, 5, 5, 2, 2, 0, 0, 2, 2, 1]}, "mean_frequency_cm-1": 274, "mean_frequency_by_element_cm-1": {"Sr": 142, "Mn": 298, "O": 384, "F": 183}, "debye_temperature_of_the_mean_frequency_K": 525, "widest_gap_cm-1": 0, "zero_point_energy_meV_per_atom": 50.9, "vibrational_free_energy_meV_per_atom": {"50 K": 51, "100 K": 49, "200 K": 36, "298 K": 15, "600 K": -89, "1000 K": -284}, "vibrational_entropy_J_per_K_mol_atoms": {"50 K": 1.6, "100 K": 6.7, "200 K": 16.7, "298 K": 24.6, "600 K": 40.5, "1000 K": 52.8}, "isochoric_heat_capacity_J_per_K_mol_atoms": {"50 K": 4.1, "100 K": 10.8, "200 K": 18.1, "298 K": 21.1, "600 K": 23.8, "1000 K": 24.5}, "isochoric_specific_heat_at_298_K_J_per_g_K": 0.496, "mean_on_site_force_constant_N_per_m": {"Sr": 122, "Mn": 335, "O": 165, "F": 44}, "rms_displacement_along_one_axis_at_298_K_Å": {"Sr": 0.078, "Mn": 0.061, "O": 0.087, "F": 0.14}, "rms_displacement_along_one_axis_at_0_K_Å": {"Sr": 0.039, "Mn": 0.036, "O": 0.059, "F": 0.076}, "rms_displacement_by_axis_at_298_K_Å": {"Sr": {"c": 0.073, "perpendicular to c": 0.081}, "Mn": {"c": 0.07, "perpendicular to c": 0.055}, "O": {"c": 0.097, "perpendicular to c": 0.081}, "F": {"c": 0.096, "perpendicular to c": 0.157}}}, "structure": {"origin_choice": 2, "cell": {"a": 3.779, "c": 13.513}, "sites": [["Sr", "2c", 0.25, 0.25, 0.0989], ["Sr", "2c", 0.25, 0.25, 0.3783], ["Mn", "2c", 0.25, 0.25, 0.7662], ["O", "2c", 0.25, 0.25, 0.9172], ["O", "4f", 0.75, 0.25, 0.2558], ["F", "2c", 0.25, 0.25, 0.5632]], "relaxed_in": "r²SCAN+U (U = 1.7 eV on Mn)", "starting_structure": "a calculated one from the Open Quantum Materials Database"}, "ground_state": {"method": "r²SCAN+U", "program": "dft", "energy_above_hull_meV_per_atom": 27, "magnetic_order": "antiferromagnetic", "kind_of_order_is_decided_in_this_method": false}, "notes_on_the_results": {"notes": ["The zone's boundary is listed only where a wave doubles the cell. The softest mode there has 64% of its kinetic energy on Sr, 19% on Mn and 17% on O, and moves the atoms mostly perpendicular to c.", "The spectrum has no gap wider than 6 cm⁻¹.", "The forces are those of its calculated antiferromagnetic order at 0 K."]}, "run_times": {"this_property": ["r²SCAN+U single point, 58 runs (spin-polarised): from 20 s (28 atoms, 64 k-points) to 64 s (56 atoms, 32 k-points) on 16 vCPUs, summing to 45 min.", "PBEsol+U single point, 2 runs (28 atoms, 32 k-points, spin-polarised): 23 to 25 s each on 4 vCPUs (AMD EPYC).", "PBEsol+U single point (28 atoms, 100 k-points, spin-polarised): 13 s on 16 vCPUs (AMD EPYC).", "PBEsol+U search for the lowest filling of the orbitals (28 atoms, 8 k-points, spin-polarised, light settings): 15 s on 4 vCPUs (AMD EPYC).", "PBEsol+U relaxation (28 atoms, 32 k-points, spin-polarised, 6 steps): 19 s on 16 vCPUs (AMD EPYC).", "PBEsol+U single point with band energies, 2 runs (28 atoms, 100 k-points, spin-polarised): 16 s (bands at 15 k-points) and 41 s (bands at 39 k-points) on 16 vCPUs.", "PBEsol+U DFPT permittivity and Born charges with their ground state (28 atoms, 64 k-points, further k-points of its own for the field's response, spin-polarised): 80 s on 16 vCPUs (AMD EPYC).", "phonopy, phonon spectrum and thermal properties from given force constants (14 atoms): 4 s on 4 vCPUs (AMD EPYC).", "phonopy, phonon density of states from given force constants (14 atoms): 3 s on 4 vCPUs (AMD EPYC).", "phonopy, phonon dispersion from given force constants (14 atoms): 2 s on 4 vCPUs (AMD EPYC).", "Together these used 13 vCPU-hours."]}}